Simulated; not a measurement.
{"formula": "Na2ZnCl4", "space_group": "Pnma", "property": "phonon spectrum", "method": {"name": "harmonic phonons by finite displacements in r²SCAN", "program": "Our DFT code for the forces and phonopy 4.13 for the interpolation, with our own scripts for the force constants and sums", "known_error": "In our tests of r²SCAN on insulators without moments, the highest optical frequency at Γ, without any longitudinal shift, was typically 1.3% from the measured one (91 crystals) and the entropy at 298 K 1.2% (62), with nine in ten within about 6 and 4%, but one soft polar mode was 30% too low."}, "notes": ["The force constants are from frozen waves at 8 distinct wavevectors, on a superlattice that is at least 12 Å across.", "The LO–TO splitting is from Born charges and ε∞ found by perturbation theory in our DFT code with r²SCAN.", "The optical frequencies at Γ are without the shift of the longitudinal modes.", "The sums over the modes are given whether or not the crystal survives to each temperature, and leave out anharmonicity and thermal expansion.", "An instability between the calculated wavevectors could be missed, as could a weak one to a uniform strain.", "The Debye temperature is that of a Debye spectrum with the same mean frequency, and can lie far from the usual one, which rests on the sound waves.", "The dispersion's lines are in the reciprocal axes of the conventional cell, and run from Γ up to the wave that doubles the primitive cell. A point with * is interpolated, which is least sure for the lowest branches, and can make a real mode imaginary. At ζ = 0 the longitudinal modes have their shift for that direction.", "Wavevectors q are in the reciprocal axes of the conventional cell.", "The remaining notes are on the crystal's structure and ground state.", "The gap of a halide in r²SCAN is typically 25 to 35% too narrow, by our tests."], "caution": "The crystal's structure or ground state is in some doubt; see the notes after the results.", "values": {"has_imaginary_modes": false, "highest_frequency_cm-1": 329, "optical_frequencies_at_gamma_cm-1": [34, 43, 46, 49, 54, 55, 58, 59, 60, 62, 71, 79, 80, 81, 82, 88, 89, 90, 93, 100, 100, 101, 102, 106, 106, 107, 107, 110, 113, 115, 122, 122, 123, 127, 130, 136, 138, 142, 149, 150, 155, 156, 159, 162, 163, 165, 166, 166, 167, 167, 167, 169, 170, 172, 173, 175, 178, 184, 184, 188, 193, 194, 201, 207, 212, 261, 263, 265, 266, 272, 274, 276, 280, 280, 281, 282, 296, 303, 304, 306, 307], "highest_longitudinal_frequency_at_gamma_cm-1": 329, "frequencies_at_zone_boundary_cm-1": {"q = (1/2, 0, 0)": [21, 21, 24, 24, 37, 37, 51, 51, 58, 58, 58, 58, 70, 70, 76, 76, 86, 86, 87, 87, 92, 92, 96, 96, 102, 102, 106, 106, 109, 109, 110, 110, 120, 120, 123, 123, 130, 130, 138, 138, 145, 145, 154, 154, 157, 157, 162, 162, 165, 165, 166, 166, 167, 167, 170, 170, 175, 175, 182, 182, 183, 183, 194, 194, 200, 200, 213, 213, 262, 262, 266, 266, 275, 275, 280, 280, 281, 281, 298, 298, 304, 304, 307, 307], "q = (0, 1/2, 0)": [36, 36, 39, 39, 44, 44, 49, 49, 57, 57, 58, 58, 68, 68, 70, 70, 88, 88, 89, 89, 99, 99, 101, 101, 102, 102, 110, 110, 113, 113, 117, 117, 122, 122, 123, 123, 126, 126, 134, 134, 139, 139, 145, 145, 156, 156, 161, 161, 162, 162, 162, 162, 169, 169, 170, 170, 174, 174, 181, 181, 185, 185, 186, 186, 209, 209, 212, 212, 264, 264, 264, 264, 278, 278, 281, 281, 288, 288, 291, 291, 304, 304, 305, 305], "q = (1/2, 1/2, 0)": [37, 37, 37, 37, 46, 46, 46, 46, 61, 61, 61, 61, 67, 67, 67, 67, 89, 89, 89, 89, 100, 100, 100, 100, 109, 109, 109, 109, 112, 112, 112, 112, 120, 120, 120, 120, 131, 131, 131, 131, 142, 142, 142, 142, 160, 160, 160, 160, 163, 163, 163, 163, 168, 168, 168, 168, 175, 175, 175, 175, 187, 187, 187, 187, 210, 210, 210, 210, 264, 264, 264, 264, 280, 280, 280, 280, 290, 290, 290, 290, 305, 305, 305, 305], "q = (0, 0, 1/2)": [39, 39, 43, 43, 47, 47, 50, 50, 51, 51, 56, 56, 65, 65, 68, 68, 80, 80, 86, 86, 99, 99, 99, 99, 102, 102, 105, 105, 117, 117, 118, 118, 123, 123, 125, 125, 127, 127, 134, 134, 138, 138, 143, 143, 151, 151, 162, 162, 164, 164, 165, 165, 166, 166, 174, 174, 176, 176, 178, 178, 184, 184, 194, 194, 198, 198, 216, 216, 266, 266, 268, 268, 271, 271, 274, 274, 282, 282, 284, 284, 310, 310, 321, 321], "q = (1/2, 0, 1/2)": [39, 39, 43, 43, 44, 44, 52, 52, 53, 53, 58, 58, 63, 63, 70, 70, 81, 81, 88, 88, 97, 97, 99, 99, 100, 100, 100, 100, 120, 120, 121, 121, 123, 123, 124, 124, 129, 129, 133, 133, 140, 140, 142, 142, 150, 150, 160, 160, 160, 160, 166, 166, 168, 168, 174, 174, 176, 176, 178, 178, 190, 190, 194, 194, 195, 195, 215, 215, 268, 268, 268, 268, 271, 271, 273, 273, 282, 282, 284, 284, 311, 311, 320, 320], "q = (1/2, 1/2, 1/2)": [44, 44, 44, 44, 56, 56, 56, 56, 62, 62, 62, 62, 69, 69, 69, 69, 78, 78, 78, 78, 85, 85, 85, 85, 112, 112, 112, 112, 116, 116, 116, 116, 123, 123, 123, 123, 132, 132, 132, 132, 146, 146, 146, 146, 158, 158, 158, 158, 163, 163, 163, 163, 169, 169, 169, 169, 173, 173, 173, 173, 191, 191, 191, 191, 202, 202, 202, 202, 268, 268, 268, 268, 276, 276, 276, 276, 284, 284, 284, 284, 312, 312, 312, 312], "q = (0, 1/2, 1/2)": [47, 47, 49, 49, 54, 54, 55, 55, 58, 58, 63, 63, 68, 68, 70, 70, 73, 73, 78, 78, 86, 86, 94, 94, 105, 105, 106, 106, 118, 118, 120, 120, 123, 123, 126, 126, 128, 128, 132, 132, 145, 145, 149, 149, 158, 158, 159, 159, 160, 160, 166, 166, 169, 169, 169, 169, 173, 173, 175, 175, 183, 183, 196, 196, 201, 201, 203, 203, 265, 265, 271, 271, 276, 276, 276, 276, 283, 283, 284, 284, 311, 311, 314, 314]}, "dispersion_cm-1": {"(ζ, 0, 0)": {"ζ = 0": [0, 0, 0, 34, 43, 46, 49, 54, 55, 58, 59, 60, 62, 71, 79, 79, 81, 82, 88, 89, 90, 93, 100, 100, 101, 102, 106, 106, 107, 107, 110, 113, 115, 122, 122, 123, 127, 130, 136, 138, 148, 149, 150, 155, 156, 159, 163, 163, 165, 166, 166, 167, 167, 167, 170, 172, 173, 173, 178, 183, 185, 186, 193, 194, 199, 201, 212, 215, 261, 263, 265, 266, 274, 276, 279, 280, 280, 282, 296, 299, 303, 304, 306, 307], "ζ = 1/4*": [11, 12, 19, 29, 36, 47, 51, 52, 54, 56, 59, 61, 63, 72, 76, 78, 84, 84, 88, 89, 91, 92, 96, 99, 101, 102, 106, 107, 108, 109, 110, 113, 116, 119, 122, 126, 130, 130, 133, 140, 145, 151, 151, 152, 156, 159, 163, 163, 165, 166, 166, 167, 167, 168, 168, 172, 173, 174, 180, 183, 184, 185, 193, 194, 199, 201, 212, 214, 261, 263, 265, 266, 274, 276, 280, 280, 280, 282, 297, 299, 303, 304, 306, 307], "ζ = 1/2": [21, 21, 24, 24, 37, 37, 51, 51, 58, 58, 58, 58, 70, 70, 76, 76, 86, 86, 87, 87, 92, 92, 96, 96, 102, 102, 106, 106, 109, 109, 110, 110, 120, 120, 123, 123, 130, 130, 138, 138, 145, 145, 154, 154, 157, 157, 162, 162, 165, 165, 166, 166, 167, 167, 170, 170, 175, 175, 182, 182, 183, 183, 194, 194, 200, 200, 213, 213, 262, 262, 266, 266, 275, 275, 280, 280, 281, 281, 298, 298, 304, 304, 307, 307]}, "(0, ζ, 0)": {"ζ = 0": [0, 0, 0, 34, 43, 46, 49, 54, 55, 58, 59, 60, 62, 71, 79, 79, 81, 82, 89, 89, 90, 93, 100, 100, 101, 102, 106, 106, 107, 107, 110, 113, 118, 122, 122, 123, 127, 130, 136, 138, 142, 149, 151, 155, 156, 159, 163, 163, 165, 166, 166, 167, 167, 169, 170, 172, 173, 175, 178, 179, 183, 185, 188, 193, 201, 207, 212, 215, 261, 263, 265, 272, 274, 276, 279, 280, 281, 282, 296, 298, 303, 304, 306, 307], "ζ = 1/4*": [18, 20, 33, 37, 44, 46, 49, 50, 55, 59, 62, 63, 65, 66, 70, 79, 83, 85, 87, 89, 93, 98, 99, 100, 102, 106, 107, 108, 109, 110, 114, 116, 117, 123, 124, 124, 128, 128, 132, 133, 146, 146, 149, 149, 154, 158, 159, 160, 160, 164, 164, 166, 168, 168, 172, 173, 174, 176, 177, 181, 183, 184, 187, 190, 205, 209, 210, 215, 262, 263, 265, 268, 277, 279, 280, 281, 282, 284, 294, 296, 304, 304, 305, 306], "ζ = 1/2": [36, 36, 39, 39, 44, 44, 49, 49, 57, 57, 58, 58, 68, 68, 70, 70, 88, 88, 89, 89, 99, 99, 101, 101, 102, 102, 110, 110, 113, 113, 117, 117, 122, 122, 123, 123, 126, 126, 134, 134, 139, 139, 145, 145, 156, 156, 161, 161, 162, 162, 162, 162, 169, 169, 170, 170, 174, 174, 181, 181, 185, 185, 186, 186, 209, 209, 212, 212, 264, 264, 264, 264, 278, 278, 281, 281, 288, 288, 291, 291, 304, 304, 305, 305]}, "(0, 0, ζ)": {"ζ = 0": [0, 0, 0, 34, 43, 46, 49, 54, 55, 58, 59, 60, 62, 71, 79, 79, 81, 82, 88, 89, 90, 93, 100, 100, 101, 102, 106, 106, 107, 107, 110, 113, 115, 122, 122, 123, 127, 130, 136, 138, 142, 149, 150, 155, 156, 159, 163, 165, 166, 166, 167, 167, 167, 167, 169, 170, 173, 175, 176, 182, 183, 188, 193, 194, 199, 201, 207, 229, 261, 263, 265, 266, 272, 274, 276, 279, 281, 281, 282, 296, 303, 306, 307, 329], "ζ = 1/4*": [26, 26, 36, 45, 46, 47, 48, 49, 52, 54, 57, 62, 68, 69, 71, 72, 78, 79, 87, 87, 90, 91, 97, 100, 102, 104, 110, 110, 112, 113, 114, 117, 118, 118, 122, 123, 123, 131, 136, 138, 143, 145, 149, 151, 151, 157, 160, 161, 162, 166, 166, 167, 169, 169, 172, 173, 174, 175, 177, 177, 183, 186, 194, 194, 195, 200, 212, 225, 262, 265, 266, 268, 271, 272, 275, 280, 281, 283, 284, 287, 307, 308, 314, 327], "ζ = 1/2": [39, 39, 43, 43, 47, 47, 50, 50, 51, 51, 56, 56, 65, 65, 68, 68, 80, 80, 86, 86, 99, 99, 99, 99, 102, 102, 105, 105, 117, 117, 118, 118, 123, 123, 125, 125, 127, 127, 134, 134, 138, 138, 143, 143, 151, 151, 162, 162, 164, 164, 165, 165, 166, 166, 174, 174, 176, 176, 178, 178, 184, 184, 194, 194, 198, 198, 216, 216, 266, 266, 268, 268, 271, 271, 274, 274, 282, 282, 284, 284, 310, 310, 321, 321]}}, "density_of_states": {"bin_width_cm-1": 20, "percent_of_modes": [0, 2, 10, 8, 8, 11, 9, 8, 15, 6, 4, 0, 0, 9, 6, 4, 0]}, "mean_frequency_cm-1": 153, "mean_frequency_by_element_cm-1": {"Na": 148, "Zn": 151, "Cl": 156}, "debye_temperature_of_the_mean_frequency_K": 293, "widest_gap_cm-1": 32, "branch_groups": [{"branches": 68, "range_cm-1": [0, 229], "kinetic_energy_percent": {"Cl": 53, "Na": 35, "Zn": 12}}, {"branches": 16, "range_cm-1": [261, 329], "kinetic_energy_percent": {"Cl": 73, "Zn": 25}}], "zero_point_energy_meV_per_atom": 28.4, "vibrational_free_energy_meV_per_atom": {"50 K": 28, "100 K": 23, "200 K": 0, "298 K": -33, "600 K": -178, "1000 K": -430}, "vibrational_entropy_J_per_K_mol_atoms": {"50 K": 5.2, "100 K": 14.1, "200 K": 27.8, "298 K": 37.0, "600 K": 53.9, "1000 K": 66.6}, "isochoric_heat_capacity_J_per_K_mol_atoms": {"50 K": 8.9, "100 K": 16.8, "200 K": 22.2, "298 K": 23.6, "600 K": 24.6, "1000 K": 24.8}, "isochoric_specific_heat_at_298_K_J_per_g_K": 0.653, "mean_on_site_force_constant_N_per_m": {"Na": 33, "Zn": 129, "Cl": 65}, "rms_displacement_along_one_axis_at_298_K_Å": {"Na": 0.175, "Zn": 0.153, "Cl": 0.163}, "rms_displacement_along_one_axis_at_0_K_Å": {"Na": 0.078, "Zn": 0.054, "Cl": 0.066}, "rms_displacement_by_axis_at_298_K_Å": {"Na": {"a": 0.182, "b": 0.175, "c": 0.169}, "Zn": {"a": 0.163, "b": 0.163, "c": 0.13}, "Cl": {"a": 0.17, "b": 0.169, "c": 0.15}}}, "structure": {"cell": {"a": 13.672, "b": 8.025, "c": 6.385}, "sites": [["Na", "4a", 0, 0, 0], ["Na", "4c", 0.23, 0.25, 0.4912], ["Zn", "4c", 0.4085, 0.25, 0.9116], ["Cl", "4c", 0.0623, 0.25, 0.7322], ["Cl", "4c", 0.4085, 0.25, 0.2626], ["Cl", "8d", 0.1656, 0.5255, 0.2595]], "relaxed_in": "r²SCAN", "starting_structure": "a calculated one from the Materials Project"}, "ground_state": {"method": "r²SCAN", "program": "our DFT code", "energy_above_hull_meV_per_atom": 0, "magnetic_order": "none"}, "notes_on_the_results": {"notes": ["The zone's boundary is listed only where a wave doubles the cell. The softest mode there has 56% of its kinetic energy on Cl, 27% on Zn and 18% on Na, and moves the atoms mostly along b.", "The remaining notes are on the crystal's structure and ground state.", "Only estimates put some other structures of this formula higher, so one may still be lower. They rest partly on a stored DFT result in ABINIT's r²SCAN, shifted by a fit to the scale of our DFT code's r²SCAN, and partly on structures that a learned potential relaxed, and DFT didn't."]}, "run_times": {"this_property": ["Our DFT code, r²SCAN single point (28 atoms, 32 k-points): 47 s on 4 vCPUs (AMD EPYC).", "Our DFT code, r²SCAN single point, 114 runs: from 10 s (28 atoms, 32 k-points) to 43 s (56 atoms, 16 k-points) on 16 vCPUs (AMD EPYC), summing to 48 min.", "Our DFT code, r²SCAN DFPT permittivity and Born charges with their ground state (28 atoms, 18 k-points, further k-points of its own for the field's response): 21 s on 16 vCPUs (AMD EPYC).", "phonopy, phonon spectrum and thermal properties from given force constants (28 atoms): 6 s on 4 vCPUs (AMD EPYC).", "phonopy, phonon density of states from given force constants (28 atoms): 3 s on 4 vCPUs (AMD EPYC).", "phonopy, phonon dispersion from given force constants (28 atoms): 2 s on 4 vCPUs (AMD EPYC).", "Together these used 13 vCPU-hours."]}}